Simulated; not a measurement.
{"formula": "Na2NiH6", "space_group": "Fm-3m", "property": "band gap", "method": {"name": "HSE06, without phonons or spin–orbit coupling, but for the values that name the coupling", "program": "dft", "known_error": "In our tests on eight compounds of Cr, Fe, Co or Ni without moments, HSE06's gap was always wider than the measured one, by 0.5 to 2.3 eV, about as much as it lay above plain r²SCAN's."}, "notes": ["HSE06's band edges were sought on its k-mesh, at points where the ground state's bands lie at or near their edges, and where its own levels pointed to a narrower gap. So a place that symmetry doesn't fix is usually taken from those bands, and is only rough.", "Coordinates of k are in the reciprocal axes of the conventional cell."], "structure": {"cell": {"a": 7.034}, "sites": [["Na", "8c", 0.25, 0.25, 0.25], ["Ni", "4a", 0, 0, 0], ["H", "24e", 0.2118, 0, 0]], "relaxed_in": "r²SCAN", "starting_structure": "a calculated one from the Alexandria database"}, "values": {"band_gap_eV": 4.11, "gap_type": "indirect", "valence_top_at": "near k = (0.39, 0.39, 0)", "conduction_bottom_at": "X", "least_direct_gap_eV": 4.89, "least_direct_gap_at": "X", "band_gap_with_spin_orbit_eV": 4.11}, "ground_state": {"method": "r²SCAN", "program": "dft", "energy_above_hull_meV_per_atom": 0, "band_gap_eV": 3.43, "magnetic_order": "none"}, "notes_on_the_results": {"notes": ["Spin–orbit coupling doesn't change the gap in r²SCAN on this structure, and so is taken not to change HSE06's."]}, "run_times": {"this_property": ["HSE06 single point with band energies (9 atoms, 4×4×4 k-mesh, bands at 1 k-point): 10 s on 16 vCPUs (AMD EPYC).", "r²SCAN+SOC single point with band energies (9 atoms, 5×5×5 k-mesh, with a search for the band edges): 15 s on 16 vCPUs (AMD EPYC).", "Together these used 6.7 vCPU-minutes.", "Of these, the runs added for a study of the band edges with spin–orbit coupling used 4.0 vCPU-minutes."]}}